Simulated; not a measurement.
{"material": "NiAl(110) on B-ended ZrB₂(0001) (aluminium diboride structure)", "family": "metal films on borides", "design": {"metal": "NiAl(110)", "substrate": "ZrB2(0001):B"}, "interface": "NiAl(110) on B-ended ZrB₂(0001) (aluminium diboride structure)", "metal_structure": "caesium chloride", "model": "A clean film on a clean face, at 0 K. It is strained to a common cell with at least six of its atoms to a layer, and never to a smaller one or a multiple of that, even where the two lattices match, so it usually meets the face at many different sites. The work of adhesion is the work to part them, or twice the metal's surface energy if that is less. The contact angle follows from it by the Young–Dupré equation.", "method": "r²SCAN+rVV10 with PAW at 450 eV, in the DFT code. The learned potential PET-MAD searched for the face's reconstruction and the film's placing, and DFT relaxed the lowest that it found, with the ceramic's lower half held and the film's outer layers rigid. There is no dipole correction. Each material's crystal and surface energy, and an insulator's band edges, were calculated once beforehand, and aren't among this design's timed runs.", "check_against_measurements": {"summary": "The work of adhesion was compared with published wetting, mostly read at second hand (Samsonov 1973, Passerone 2006 and 2007, and others). Nearly all is of liquid drops, whose works were divided by 0.78, the median ratio of the liquids' measured tensions to the calculated surface energies. On 18 pairs, changes were 1.21 J/m² off, against 1.36 for predicting none. All 18 were calculated to wet fully, though 13 were measured at over 90°, perhaps on oxidised faces. Each value is then twice the metal's surface energy, whatever the substrate. With one disputed pair, Cu on TiB₂, the method is no better than predicting no change. The height is unchecked. Those pairs are all on TiB₂, ZrB₂ and HfB₂, so the other borides are unchecked, as are films of Sb, Bi and compounds.", "properties": {"work of adhesion": {"bar": "missed, with an error in a change of 1.21 J/m² where at most 0.45 was allowed, and 55% of signs right where 80% were needed", "least_change_taken_as_resolved": "1.3 J/m²"}}}, "known_limit": "The work to part is the strained film's, while the metal's surface energy is the unstrained one. The contact angle, the cap on the work of adhesion and any interface energy therefore mix the two, and may be biased where the strain changes the film's area by over 5%, as it does in this cell. The size of that bias wasn't calculated.", "warnings": ["The film is perfectly ordered, and none of its elements is let gather at a face. Its contact angle is only formal."], "work_of_adhesion_J_per_m2": 4.0, "work_to_part_J_per_m2": 4.17, "work_to_part_before_sides_relax_J_per_m2": 5.1, "work_to_part_by_PET_MAD_J_per_m2": 3.06, "given_back_as_sides_relax_J_per_m2": {"film": 0.71, "ceramic": 0.23}, "contact_angle_degrees": 0, "metal_surface_energy_J_per_m2": 2.0, "ceramic_surface_energy_mean_of_both_faces_J_per_m2": 4.35, "first_layer_above_highest_ceramic_atom_angstrom": 1.81, "first_layer_to_nearest_ceramic_atom": {"Al–B": {"least_angstrom": 2.22, "mean_angstrom": 2.22, "film_atoms": 4, "film_atoms_near_the_least": 4, "near_means_within_angstrom": 0.35}, "Al–Zr": {"least_angstrom": 4.06, "mean_angstrom": 4.07, "film_atoms": 4, "film_atoms_near_the_least": 4, "near_means_within_angstrom": 0.35}, "Ni–B": {"least_angstrom": 2.13, "mean_angstrom": 2.16, "film_atoms": 4, "film_atoms_near_the_least": 4, "near_means_within_angstrom": 0.35}, "Ni–Zr": {"least_angstrom": 2.91, "mean_angstrom": 3.61, "film_atoms": 4, "film_atoms_near_the_least": 1, "near_means_within_angstrom": 0.35}}, "in_the_top_angstrom_of_a_cell_of_the_bare_face": "2 B", "area_angstrom2": 43.3, "film_principal_strains": [-0.0212, -0.041], "angle_as_laid_between_film_shortest_in_plane_bond_and_face_shortest_repeat_degrees": 25.3, "k_mesh": [5, 3, 1], "crystals": ["NiAl is indexed in Pm-3m, with a = 2.857 Å, as DFT relaxed it. It started from the Crystallography Open Database's entry 9008802, which PET-MAD relaxed first."], "structure_relaxed_by_PET_MAD": {"cell_angstrom": [[4.746, 2.74, 0.0], [-6.328, 5.48, 0.0], [0.0, 0.0, 27.92]], "elements": ["B", "B", "B", "B", "B", "B", "B", "B", "B", "B", "Zr", "Zr", "Zr", "Zr", "Zr", "B", "B", "B", "B", "B", "B", "B", "B", "B", "B", "Zr", "Zr", "Zr", "Zr", "Zr", "B", "B", "B", "B", "B", "B", "B", "B", "B", "B", "Zr", "Zr", "Zr", "Zr", "Zr", "Al", "Al", "Al", "Al", "Ni", "Ni", "Ni", "Ni", "Al", "Al", "Al", "Al", "Ni", "Ni", "Ni", "Ni", "Al", "Al", "Al", "Al", "Ni", "Ni", "Ni", "Ni", "Al", "Al", "Al", "Al", "Ni", "Ni", "Ni", "Ni"], "positions_angstrom": [[-3.155, 3.655, 14.179], [3.171, 3.658, 14.182], [0.023, 3.665, 14.309], [-1.578, 6.354, 14.378], [-4.776, 6.414, 14.375], [-1.579, 4.56, 14.168], [-0.002, 1.831, 14.171], [1.563, 4.554, 14.324], [-4.716, 4.556, 14.387], [-3.159, 7.336, 14.382], [-3.174, 5.504, 12.523], [-1.58, 2.74, 12.495], [0.003, 5.483, 12.487], [-1.566, 8.199, 12.523], [1.586, 2.741, 12.487], [-3.162, 3.661, 10.732], [3.171, 3.651, 10.733], [0.0, 3.654, 10.737], [-1.583, 6.393, 10.74], [1.582, 0.913, 10.739], [-1.586, 4.57, 10.733], [0.002, 1.82, 10.733], [1.584, 4.567, 10.737], [-4.742, 4.568, 10.74], [3.168, 1.828, 10.74], [-3.164, 5.48, 8.962], [-1.582, 2.74, 8.962], [0.0, 5.48, 8.962], [0.0, 0.0, 8.962], [1.582, 2.74, 8.962], [-3.164, 3.654, 7.189], [3.164, 3.654, 7.189], [0.0, 3.654, 7.189], [-1.582, 6.394, 7.189], [1.582, 0.914, 7.189], [-1.583, 4.566, 7.189], [-0.001, 1.826, 7.189], [1.581, 4.566, 7.189], [-4.747, 4.566, 7.189], [3.163, 1.826, 7.189], [-3.164, 5.48, 5.5], [-1.582, 2.74, 5.5], [-0.0, 5.48, 5.5], [4.746, 2.74, 5.5], [1.582, 2.74, 5.5], [1.007, 6.434, 16.324], [-1.066, 9.932, 16.328], [3.332, 7.797, 16.328], [-3.408, 8.599, 16.324], [0.747, 4.075, 16.375], [-1.184, 7.438, 16.206], [3.171, 5.479, 15.376], [1.112, 8.94, 16.197], [1.968, 4.776, 18.351], [-0.034, 8.186, 18.314], [4.285, 6.113, 18.346], [-2.409, 6.816, 18.313], [-0.213, 5.758, 18.305], [-2.186, 9.171, 18.357], [2.117, 7.199, 18.358], [0.145, 10.617, 18.304], [0.953, 6.472, 20.399], [-1.024, 9.897, 20.399], [3.326, 7.842, 20.399], [-3.397, 8.527, 20.399], [0.756, 4.075, 20.399], [-1.222, 7.5, 20.399], [3.129, 5.445, 20.399], [1.151, 8.87, 20.399], [1.942, 4.76, 22.42], [-0.035, 8.185, 22.42], [4.315, 6.13, 22.42], [-2.408, 6.815, 22.42], [-0.233, 5.787, 22.42], [-2.211, 9.212, 22.42], [2.14, 7.157, 22.42], [0.162, 10.582, 22.42]]}, "structure_relaxed_by_DFT": {"cell_angstrom": [[4.746, 2.74, 0.0], [-6.328, 5.48, 0.0], [0.0, 0.0, 27.92]], "elements": ["B", "B", "B", "B", "B", "B", "B", "B", "B", "B", "Zr", "Zr", "Zr", "Zr", "Zr", "B", "B", "B", "B", "B", "B", "B", "B", "B", "B", "Zr", "Zr", "Zr", "Zr", "Zr", "B", "B", "B", "B", "B", "B", "B", "B", "B", "B", "Zr", "Zr", "Zr", "Zr", "Zr", "Al", "Al", "Al", "Al", "Ni", "Ni", "Ni", "Ni", "Al", "Al", "Al", "Al", "Ni", "Ni", "Ni", "Ni", "Al", "Al", "Al", "Al", "Ni", "Ni", "Ni", "Ni", "Al", "Al", "Al", "Al", "Ni", "Ni", "Ni", "Ni"], "positions_angstrom": [[-3.16, 3.64, 14.162], [3.156, 3.66, 14.161], [0.017, 3.661, 14.292], [-1.58, 6.346, 14.333], [-4.785, 6.416, 14.33], [-1.579, 4.551, 14.156], [-0.011, 1.834, 14.156], [1.556, 4.551, 14.3], [-4.716, 4.543, 14.34], [-3.169, 7.342, 14.337], [-3.18, 5.5, 12.529], [-1.585, 2.737, 12.5], [-0.001, 5.475, 12.492], [-1.573, 8.194, 12.528], [1.577, 2.74, 12.491], [-3.166, 3.657, 10.727], [3.167, 3.648, 10.727], [-0.005, 3.65, 10.732], [-1.585, 6.391, 10.738], [1.579, 0.911, 10.737], [-1.588, 4.569, 10.728], [-0.001, 1.82, 10.728], [1.584, 4.567, 10.732], [-4.746, 4.566, 10.738], [3.164, 1.826, 10.738], [-3.164, 5.48, 8.962], [-1.582, 2.74, 8.962], [0.0, 5.48, 8.962], [0.0, 0.0, 8.962], [1.582, 2.74, 8.962], [-3.164, 3.654, 7.189], [3.164, 3.654, 7.189], [0.0, 3.654, 7.189], [-1.582, 6.394, 7.189], [1.582, 0.914, 7.189], [-1.583, 4.566, 7.189], [-0.001, 1.826, 7.189], [1.581, 4.566, 7.189], [-4.747, 4.566, 7.189], [3.163, 1.826, 7.189], [-3.164, 5.48, 5.5], [-1.582, 2.74, 5.5], [-0.0, 5.48, 5.5], [4.746, 2.74, 5.5], [1.582, 2.74, 5.5], [1.003, 6.448, 16.302], [-1.052, 9.934, 16.303], [3.338, 7.81, 16.304], [-3.399, 8.593, 16.301], [0.757, 4.083, 16.35], [-1.177, 7.441, 16.124], [3.163, 5.474, 15.409], [1.116, 8.948, 16.112], [1.981, 4.786, 18.301], [-0.028, 8.193, 18.255], [4.284, 6.117, 18.297], [-2.404, 6.823, 18.256], [-0.204, 5.758, 18.287], [-2.178, 9.175, 18.331], [2.121, 7.208, 18.334], [0.147, 10.63, 18.286], [0.959, 6.478, 20.358], [-1.019, 9.903, 20.358], [3.332, 7.848, 20.358], [-3.392, 8.533, 20.358], [0.761, 4.08, 20.358], [-1.217, 7.505, 20.358], [3.134, 5.45, 20.358], [1.156, 8.875, 20.358], [1.947, 4.765, 22.378], [-0.03, 8.19, 22.378], [4.32, 6.135, 22.378], [-2.403, 6.82, 22.378], [-0.228, 5.793, 22.378], [-2.205, 9.218, 22.378], [2.145, 7.163, 22.378], [0.168, 10.588, 22.378]]}, "work_of_adhesion_is_capped": "The calculated work to part is larger than the metal's own work of cohesion, so the work of adhesion is the latter. The work to part is the interface's, and a margin of under about 0.1 J/m² doesn't settle which would break first.", "run_times": ["search of a film's placings with PET-MAD (77 atoms): 63 s on 16 vCPUs (AMD EPYC).", "r²SCAN+rVV10 relaxation of a slab, 5 runs (32 to 77 atoms): 26 to 216 s each on 16 vCPUs (AMD EPYC)."]}